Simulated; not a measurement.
{"formula": "BaGaNbO5", "space_group": "C2/c", "property": "effective masses", "method": {"name": "r²SCAN without spin–orbit coupling or phonons, as the bare bands' conductivity masses, averaged over each edge's carriers at 300 K", "program": "The DFT code and BoltzTraP2 26.3.1", "known_error": "We have no test on bands as narrow as its holes', whose masses depend strongly on the functional, and whose real carriers often hop as small polarons, while in our tests the electrons' masses of 12 semiconductors were 8% off HSE06's."}, "notes": ["A carrier's mass is the harmonic mean over directions.", "The distance to the next band is the least at one k-point, among the states within 0.1 eV of the edge.", "Coordinates of k are in the reciprocal axes of the conventional cell.", "The remaining notes are on the crystal's structure and ground state.", "In a wide-gap oxide of Ti, V, Nb, Ta, Mo or W, the gap in r²SCAN is typically 0 to 15% below the measured edge of absorption, by our tests."], "values": {"electron_mass_mₑ": 1.3, "electron_masses_by_direction_mₑ": {"at 3° from c": 0.7, "along b": 2.0, "at 3° from the normal to the bc plane": 3.1}, "electron_density_of_states_mass_mₑ": 1.4, "effective_density_of_conduction_states_at_300_K_per_cm3": 4.3e+19, "conduction_bottom_at": "Γ", "distance_to_the_next_conduction_band_eV": 0.18, "hole_mass_mₑ": 3.7, "hole_masses_by_direction_mₑ": {"at 7° from [101]": 2.7, "at 11° from [10−1]": 3.1, "along b": 7.5}, "hole_density_of_states_mass_mₑ": 6.1, "effective_density_of_valence_states_at_300_K_per_cm3": 3.8e+20, "valence_top_at": "near k = (0.33, 0.05, −0.07)", "distance_to_the_next_valence_band_eV": 0.07}, "structure": {"cell": {"a": 7.077, "b": 9.462, "c": 7.559, "beta": 113.8}, "sites": [["Ba", "4e", 0, 0.3314, 0.25], ["Ga", "4e", 0, 0.6895, 0.25], ["Nb", "4a", 0, 0, 0], ["O", "4e", 0, 0.0541, 0.25], ["O", "8f", 0.089, 0.1971, 0.5991], ["O", "8f", 0.2073, 0.4323, 0.9064]], "relaxed_in": "r²SCAN", "starting_structure": "a calculated one from the Alexandria database"}, "ground_state": {"method": "r²SCAN", "program": "dft", "energy_above_hull_meV_per_atom": 33, "magnetic_order": "none"}, "run_times": {"this_property": ["r²SCAN single point with band energies, 5 runs (16 atoms, 45 k-points): from 9 s (bands at 72 k-points) to 21 s (bands at 320 k-points) on 16 vCPUs (AMD EPYC), summing to 80 s.", "r²SCAN single point with band energies (16 atoms, 45 k-points, bands at 1 k-point): 11 s on 4 vCPUs (AMD EPYC).", "BoltzTraP2, band interpolation and Boltzmann transport (16 atoms, 8 bands, 580 irreducible k-points): 8 s on 4 vCPUs (AMD EPYC).", "Together these used 23 vCPU-minutes."]}}